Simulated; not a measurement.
{"formula": "Rb2NiCrSe4", "space_group": "Fddd", "property": "magnetic ground state among collinear orders", "method": {"name": "r²SCAN+rVV10", "program": "dft", "known_error": "On insulators without a U in our tests, it told rightly whether a magnet has a net moment or is an antiferromagnet in 124 of 135, missed measured ordered moments by 0.4 μB on average, and gave an order to 9 of 22 that really have none. Its competing phases and elements may have used any of our builds. Put on one zero, their energies agreed within 0.13 meV per atom in nine of ten, but about one magnetic run in fifty ended in another state."}, "notes": ["The moments are spins alone, and a site's is that within a sphere whose radius is about 0.4 of its atom's shortest bond.", "r²SCAN's large moments can open a gap in a chalcogenide or pnictide of Fe, Co or Ni that is really a metal, as FeSe is, though a real gap may also be over twice as wide."], "caution": "Some of these results are doubtful; see the notes after them.", "structure": {"origin_choice": 2, "cell": {"a": 5.56, "b": 13.695, "c": 23.934}, "sites": [["Rb", "16g", 0.125, 0.125, 0.4445], ["Ni", "8a", 0.125, 0.125, 0.125], ["Cr", "8b", 0.125, 0.125, 0.625], ["Se", "32h", 0.1177, 0.2793, 0.9305]], "relaxed_in": "r²SCAN+rVV10", "starting_structure": "a calculated one from the Alexandria database"}, "values": {"magnetic_order": "antiferromagnetic", "kind_of_order_is_decided_in_this_method": true, "net_moment_μB_per_formula_unit": 0.0, "site_moments_μB": {"Ni": [1.01, -1.01], "Cr": [1.77, -1.77], "Se": [0.08, -0.08, 0.02, -0.02]}, "list_of_orders": [{"order": "Cr opposed to Ni (spins opposed in all of the Cr–Ni pairs at 2.77 Å, none of the Ni–Ni pairs at 7.03 Å and all of the Cr–Ni pairs at 7.03 Å)", "energy_meV_per_magnetic_atom": 0}, {"order": "spins opposed in all of the Cr–Ni pairs at 2.77 Å, half of the Ni–Ni pairs at 7.03 Å and half of the Cr–Ni pairs at 7.03 Å", "energy_meV_per_magnetic_atom": 2.5}, {"order": "spins opposed in all of the Cr–Ni pairs at 2.77 Å, all of the Ni–Ni pairs at 7.03 Å and none of the Cr–Ni pairs at 7.03 Å", "energy_meV_per_magnetic_atom": 5.2}, {"order": "the ground state's order (spins opposed in half of the Cr–Ni pairs at 2.77 Å, 1/4 of the Ni–Ni pairs at 7.03 Å and 1/4 of the Cr–Ni pairs at 7.03 Å)", "energy_meV_per_magnetic_atom": 16.1}]}, "ground_state": {"method": "r²SCAN+rVV10", "program": "dft", "energy_above_hull_meV_per_atom": 77}, "notes_on_the_results": {"notes": ["By their coarse meshes of k-points, the list's energies can be several meV off.", "Spins are opposed in half of the Cr–Ni pairs at 2.78 Å.", "This is the lowest state found from 20 collinear starts. The list's distances and energies, per Ni or Cr atom, are from rougher runs with fewer k-points, on the structure relaxed from parallel spins. With the two compared states relaxed and with the full k-points, this state lies 3.0 meV per Ni or Cr atom below the state that parallel spins led to. The order that is lowest in the list ends 3.0 meV per Ni or Cr atom above this one. Some spins of a parallel start turned over by themselves, so there is no relaxed parallel state to compare with. The list leaves out further states, from +16.7 up. In the list, the states at 0, +2.5 and +5.2 are metals.", "In its magnetic order, a distortion strains the crystal by up to 1.1% and shifts atoms by up to 0.09 Å, which is averaged out in the structure that is given. Before that averaging, Ni has 4 Se (2 at 2.33 and 2 at 2.37 Å)."]}}